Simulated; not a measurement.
{"formula": "Sr2Pd2Pt2P3", "space_group": "I-4m2", "property": "plasma frequency and Fermi velocity", "method": {"name": "r²SCAN", "program": "The DFT code and BoltzTraP2 26.3.1", "known_error": "In our tests on 28 metals, its plasma frequencies missed the measured ones by 13% in the median and were mostly too high, most of all in the magnets Fe and FeSn, at 1.7 and 2.6 times the measured."}, "notes": ["BoltzTraP2 interpolated the bands from 302 irreducible k-points. The sums over the Fermi surface are at 300 K, without spin–orbit coupling. The plasma frequency is Drude's, unscreened. All electrons are taken to have one mean free path λ, which isn't calculated. Correlations that make electrons heavier are left out."], "structure": {"cell": {"a": 4.208, "c": 19.232}, "sites": [["Sr", "4e", 0, 0, 0.1289], ["Pd", "4f", 0, 0.5, 0.4994], ["Pt", "4e", 0, 0, 0.3048], ["P", "2c", 0, 0.5, 0.25], ["P", "4e", 0, 0, 0.4277]], "relaxed_in": "r²SCAN", "starting_structure": "a calculated one, made by putting other elements into a structure from the Materials Project or the Crystallography Open Database and relaxing it with the learned potential PET-OMat"}, "values": {"plasma_frequency_eV": 3.27, "rms_fermi_velocity_1e5_m_per_s": 4.97, "resistivity_times_mean_free_path_1e-16_ohm_m2": 23.7, "lowest_plasma_frequency_eV": 1.85, "highest_plasma_frequency_eV": 3.78, "resistivity_times_mean_free_path_along_best_axis_1e-16_ohm_m2": 18.1, "resistivity_times_mean_free_path_along_worst_axis_1e-16_ohm_m2": 63.1}, "ground_state": {"method": "r²SCAN", "program": "dft", "energy_above_hull_meV_per_atom": 0, "magnetic_order": "none"}, "notes_on_the_results": {"notes": ["The plasma frequency is 3.78 eV in the ab plane and 1.85 along c, with a root mean square of 3.27. On their own k-mesh, these sums have 0.31 states per eV and atom at the Fermi level.", "The resistivity times λ is 18.1 × 10⁻¹⁶ Ω m² in the ab plane and 63.1 along c, with a harmonic mean of 23.7."]}, "run_times": {"this_property": ["r²SCAN single point with band energies (9 atoms, 256 k-points, bands at 60 k-points): 27 s on 4 vCPUs (AMD EPYC).", "r²SCAN single point with band energies, 4 runs (9 atoms, 256 k-points): from 15 s (bands at 157 k-points) to 23 s (bands at 320 k-points) on 16 vCPUs (AMD EPYC), summing to 79 s.", "BoltzTraP2, band interpolation and Boltzmann transport, 3 runs (9 atoms, 5 bands): from 3 s (60 irreducible k-points) to 4 s (302 irreducible k-points) on 4 vCPUs (AMD EPYC), summing to 10 s.", "Together these used 24 vCPU-minutes."]}}